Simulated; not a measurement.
{"title": "Diffusion of N through NiSi, as an interstitial", "series": ["Light impurities in NiSi, between the sites", "N in silicides, between the sites"], "method": "Plane-wave PAW DFT in VASP 6.6.1, in a neutral periodic cell of the ideal crystal, of fixed size, with no spin–orbit coupling. The supercells have no spin, though PBEsol tested the guest's main structures for a moment. The learned potentials PET-MAD-S 1.6 and PET-OMat-S 1.0 proposed structures and shaped the optimiser's steps, and give none of the values. r²SCAN relaxed them with quicker settings: a coarse 2×2×2 k-mesh, a smearing of 0.2 eV, a cutoff of 400 eV, and softer PAW datasets, some with fewer semicore shells. Those also gave the guest's force constants, by central differences with the host held still. Its final energies are single points at 500 eV, with the recommended or harder datasets, on a 5×5×5 mesh in the coarse mesh's density (Harris's energy), extrapolated from a smearing of 0.1 eV to none. For those each structure was given any symmetry that it had within 0.1 Å, and stretched to those datasets' lattice, which was relaxed at 800 eV. r²SCAN+rVV10, PBEsol and RPBE gave single points at those structures on the coarse mesh, stretched to each one's own lattice (for r²SCAN+rVV10 only to first order, by the pressure), and take r²SCAN's correction for the mesh and its force constants. Each relaxed its own gases and elements.", "search": "Between them the potentials found 15 forms and tried 145 paths. r²SCAN's runs on those that could matter numbered 28 for single points, 8 for relaxations and 9 for searches for saddles. Each new saddle that converged was followed down to its ends. Twenty random cases were searched again, harder and from another seed but with the same potentials. They gave no path that was over 0.02 eV (1%) lower. The guest may push out a host atom that stays near, but the crystal has no other defect. In a real film, grain boundaries are often much faster than the lattice.", "definitions": "A migration barrier is the highest saddle of the lowest path found on which the guest can travel without end in those directions, over its lowest form. Directions are on the conventional cell's three axes. The diffusivity is a lone interstitial's, from harmonic transition-state theory for each hop found, summed over the crystal's network of them. It counts only the guest's own vibrations, and leaves out the host's, tunnelling, recrossing, expansion, melting and changes of phase. The theory fails where a barrier is under a few kT, and an error of 0.1 eV is 0.75 decades at 400 °C. The activation energy and D₀ are those of the tangent to ln D against 1/kT. The permeability is the interstitials' steady flux times a film's thickness, with 1 bar of each named gas on one side and no guest on the other. It assumes a dilute solution, surfaces in equilibrium with the gases, and that no compound of the guest forms, so under a reactive gas it's only a coefficient, to be scaled down to the guest's real activity. A relaxation volume is the defect's swelling of the crystal at a fixed shape: the rise in the cell's pressure times its volume, over the bulk modulus for an even scaling of the perfect crystal. A free crystal's can differ much where the crystal is anisotropic or its atoms shift under pressure, and a small one even in sign. The strain energy is roughly what the even swelling would release, and hasn't been taken off.", "known_errors": "The main method was set against measurements of B, C, N or O in compounds: 1 of its activation energies was off by 8% (0.17 eV too high). That had too few cases for a verdict. Any other quantity here is unchecked. In tests, a still finer mesh moved barriers by up to 0.04 eV (3%) in eight cases, harder datasets at 600 eV by up to 0.01 eV (1%) in six, and a self-consistent density by as much in five. The fine mesh's own correction can be 0.2 eV (about 10%), so the path that the coarse one chose may not be quite the lowest. The cell's size wasn't tested. Relaxation volumes come from the coarse mesh, and were up to 12% off for five interstitials, and probably about 20% for copper's vacancy, though one doubtful test gave 50%. A hop that seemed to lie well under the highest had only one single point, which can miss its top.", "doubts": ["Some of these results are doubtful; see the notes after them."], "host": {"name": "NiSi", "structure": "MnP type", "space_group": "Pnma (62)", "r²SCAN lattice constants, Å": [5.109, 3.343, 5.572], "r²SCAN bulk modulus, under a uniform stretch with no relaxation, GPa": 191, "supercell": "96 sites, about 11 Å or more from their images", "formation energy, eV per atom": {"r²SCAN": -0.48, "r²SCAN+rVV10": -0.49, "PBEsol": -0.59, "RPBE": -0.47}, "r²SCAN mean Bader charges, e": {"Ni": -0.55, "Si": 0.55}}, "traps": "In r²SCAN, the Ni vacancy binds this guest by 1.98 eV. In r²SCAN, the Si vacancy binds this guest by 0.68 eV. That vacancy isn't a plain one: with the guest a host atom takes another element's site. Such traps lower the effective diffusivity, but not the steady permeation by interstitials.", "values": {"migration barrier along [1 0 0], eV": {"static": {"r²SCAN": 0.91, "r²SCAN+rVV10": 0.91, "PBEsol": 0.83, "RPBE": 0.74}, "with zero-point energies": {"r²SCAN": 0.88, "r²SCAN+rVV10": 0.89, "PBEsol": 0.8, "RPBE": 0.71}}, "migration barrier in all three dimensions, eV": {"static": {"r²SCAN": 1.12, "r²SCAN+rVV10": 1.13, "PBEsol": 1.03, "RPBE": 0.89}, "with zero-point energies": {"r²SCAN": 1.09, "r²SCAN+rVV10": 1.1, "PBEsol": 1.0, "RPBE": 0.85}}, "agreement": "r²SCAN, r²SCAN+rVV10, PBEsol and RPBE put the lowest static barrier from 0.74 to 0.91 eV, a spread of 19% of r²SCAN's value.", "diffusivity in the fastest direction": {"direction, in r²SCAN at 400 °C": "along [1 0 0]", "log₁₀ D, with D in m²/s": {"100 °C": {"r²SCAN": -18.5, "r²SCAN+rVV10": -18.6, "PBEsol": -17.4, "RPBE": -16.3}, "400 °C": {"r²SCAN": -13.2, "r²SCAN+rVV10": -13.3, "PBEsol": -12.7, "RPBE": -12.1}, "800 °C": {"r²SCAN": -10.8, "r²SCAN+rVV10": -10.9, "PBEsol": -10.5, "RPBE": -10.1}}, "activation energy at 400 °C, eV": {"r²SCAN": 0.87, "r²SCAN+rVV10": 0.88, "PBEsol": 0.79, "RPBE": 0.71}, "log₁₀ D₀ at 400 °C, with D₀ in m²/s": {"r²SCAN": -6.8, "r²SCAN+rVV10": -6.8, "PBEsol": -6.8, "RPBE": -6.8}}, "diffusivity in the slowest direction": {"direction, in r²SCAN at 400 °C": "along [0 1 0]", "log₁₀ D, with D in m²/s": {"100 °C": {"r²SCAN": -21.3, "r²SCAN+rVV10": -21.4, "PBEsol": -20.1, "RPBE": -18.1}, "400 °C": {"r²SCAN": -14.6, "r²SCAN+rVV10": -14.7, "PBEsol": -13.9, "RPBE": -12.8}, "800 °C": {"r²SCAN": -11.4, "r²SCAN+rVV10": -11.5, "PBEsol": -11.0, "RPBE": -10.3}}, "activation energy at 400 °C, eV": {"r²SCAN": 1.12, "r²SCAN+rVV10": 1.13, "PBEsol": 1.03, "RPBE": 0.89}, "log₁₀ D₀ at 400 °C, with D₀ in m²/s": {"r²SCAN": -6.2, "r²SCAN+rVV10": -6.2, "PBEsol": -6.2, "RPBE": -6.2}}, "log₁₀ of the permeability in the fastest direction, in atoms m⁻¹ s⁻¹": {"under N₂": {"100 °C": {"r²SCAN": -19.7, "r²SCAN+rVV10": -18.5, "PBEsol": -17.1, "RPBE": -22.6}, "400 °C": {"r²SCAN": -3.2, "r²SCAN+rVV10": -2.6, "PBEsol": -1.8, "RPBE": -4.9}, "800 °C": {"r²SCAN": 4.5, "r²SCAN+rVV10": 4.9, "PBEsol": 5.4, "RPBE": 3.4}}, "under NH₃ and H₂": {"100 °C": {"r²SCAN": -22.9, "r²SCAN+rVV10": -21.9, "PBEsol": -23.7, "RPBE": -23.7}, "400 °C": {"r²SCAN": -2.5, "r²SCAN+rVV10": -1.9, "PBEsol": -2.9, "RPBE": -2.9}, "800 °C": {"r²SCAN": 7.2, "r²SCAN+rVV10": 7.6, "PBEsol": 6.9, "RPBE": 6.9}}}}, "the lowest form, in r²SCAN": {"form": "The guest lies 1.48 Å from the nearest site, which is one of Si.", "guest's nearest atoms' distances, Å": {"Si": [1.71, 1.82], "Ni": [1.94, 1.99, 1.99]}, "guest's Bader charge, e": -1.94, "guest's Bader volume, Å³": 10.6, "quanta of the guest's vibrations, meV": [64, 67, 92], "relaxation volume, Å³": 8.9, "strain energy of the fixed cell, eV": 0.04, "atoms around the guest (x y z from it, Å)": "Si -1.70 0.00 -0.19; Si 1.08 0.00 1.46; Ni 0.28 0.00 -1.92; Ni 0.18 1.94 0.39; Ni 0.18 -1.94 0.39; Si 1.85 1.75 -1.23; Si 1.85 -1.75 -1.23; Si -0.74 1.75 2.53; Si -0.74 -1.75 2.53; Ni -2.44 1.76 1.01; Ni -2.44 -1.76 1.01; Ni 2.70 1.68 0.97; Ni 2.70 -1.68 0.97; Ni -2.29 0.00 -2.44"}, "the highest saddle for travel along [1 0 0], in r²SCAN": {"on a hop in which": "the guest moves 0.76 Å", "form": "The guest lies 1.41 Å from the nearest site, which is one of Ni.", "guest's nearest atoms' distances, Å": {"Si": [1.74, 1.75], "Ni": [1.85, 1.93]}, "guest's Bader charge, e": -1.98, "guest's Bader volume, Å³": 10.6, "quanta of the guest's vibrations across the path, meV": [71, 97], "relaxation volume, Å³": 10.4, "strain energy of the fixed cell, eV": 0.06, "atoms around the guest (x y z from it, Å)": "Si -0.10 0.48 1.67; Si -0.47 -1.15 -1.24; Ni 1.31 0.85 -0.99; Ni -1.74 0.83 -0.15; Si 1.98 -1.07 0.41; Si -0.55 2.27 -1.50; Ni -1.48 -1.32 2.12; Si 2.09 2.25 0.52; Ni 1.11 -1.14 2.68; Ni 1.07 -2.83 -0.78; Si 0.20 -2.83 1.41; Ni -1.51 -2.84 -0.09; Ni 1.12 -1.11 -2.88; Si -3.07 -1.14 0.49; Ni -1.47 2.26 2.04; Si -2.41 0.57 -2.32"}, "the highest saddle for travel in all three dimensions, in r²SCAN": {"on a hop in which": "the guest moves 1.89 Å", "form": "The guest lies 1.32 Å from the nearest site, which is one of Si.", "guest's nearest atoms' distances, Å": {"Si": [1.66, 1.66], "Ni": [2.02, 2.02]}, "guest's Bader charge, e": -2.0, "guest's Bader volume, Å³": 11.0, "quanta of the guest's vibrations across the path, meV": [37, 118], "relaxation volume, Å³": 10.1, "strain energy of the fixed cell, eV": 0.05, "atoms around the guest (x y z from it, Å)": "Si 1.19 -0.90 -0.74; Si -1.19 0.90 0.74; Ni 0.04 -0.93 1.80; Ni -0.04 0.93 -1.80; Si 0.93 2.56 -0.47; Si -0.93 -2.56 0.47; Ni 2.58 0.88 -1.09; Ni -2.58 -0.88 1.09; Si 1.65 0.82 2.34; Si -1.65 -0.82 -2.34; Ni -2.65 0.86 -1.06; Ni 2.65 -0.86 1.06; Ni 0.02 2.57 1.75; Ni -0.02 -2.57 -1.75"}, "path": {"about": "These hops can be repeated without end, with any steps between forms that differ by under 0.35 Å, which are taken to have no barrier and aren't listed. Energies here are r²SCAN's with the quicker settings, which can be 0.1 eV or more off, over form A, which is the lowest. A form with no energy wasn't fully relaxed in DFT, and its shape may be a learned potential's. A is in none of these hops, so the barrier includes their forms' height over it, and reaching them from A may cost more.", "forms": {"A": {"energy, eV": 0.0, "form": "The guest lies 1.48 Å from the nearest site, which is one of Si.", "guest's nearest atoms' distances, Å": {"Si": [1.71, 1.82], "Ni": [1.94, 1.99, 1.99]}}, "B": {"energy, eV": 0.17, "form": "The guest lies 1.05 Å from the nearest site, which is one of Ni. Site with no atom of its own within 0.7 Å: Ni (1.1 Å from the guest). An atom of Ni (2.9 Å from the guest) lies off the sites, or shares one.", "guest's nearest atoms' distances, Å": {"Si": [1.8, 1.82, 1.82], "Ni": [1.92]}}, "C": {"energy, eV": 0.81, "form": "The guest lies 1.28 Å from the nearest site, which is one of Ni.", "guest's nearest atoms' distances, Å": {"Ni": [1.84, 1.85], "Si": [1.84, 1.84, 1.87]}}, "D": {"energy, eV": 0.8, "form": "The guest lies 1.28 Å from the nearest site, which is one of Ni.", "guest's nearest atoms' distances, Å": {"Si": [1.8, 1.85, 1.91], "Ni": [1.84, 1.85]}}, "E": {"energy, eV": 0.83, "form": "The guest lies 1.34 Å from the nearest site, which is one of Ni.", "guest's nearest atoms' distances, Å": {"Si": [1.74, 1.75], "Ni": [1.85, 1.85]}}, "F": {"energy, eV": 0.73, "form": "The guest lies 1.33 Å from the nearest site, which is one of Ni.", "guest's nearest atoms' distances, Å": {"Si": [1.77, 1.84, 1.87], "Ni": [1.85, 2.11]}}, "G": {"energy, eV": 0.81, "form": "The guest lies 1.1 Å from the nearest site, which is one of Si.", "guest's nearest atoms' distances, Å": {"Si": [1.71, 1.78], "Ni": [1.82, 2.04]}}, "H": {"energy, eV": 0.27, "form": "The guest lies 1.33 Å from the nearest site, which is one of Ni.", "guest's nearest atoms' distances, Å": {"Si": [1.75, 1.78, 1.78], "Ni": [1.88]}}}, "hops": [{"from": "B", "to": "C", "in which": "an atom of Ni moves 1.44 Å", "top, eV": 0.85}, {"from": "D", "to": "E", "top, eV": null, "note": "No saddle was shown to join these forms. The path is a learned potential's or a straight one, which DFT checked only by single points."}, {"from": "E", "to": "F", "in which": "the guest moves 0.76 Å", "top, eV": 0.91}, {"from": "F", "to": "G", "in which": "the guest moves 0.43 Å", "top, eV": 0.81}, {"from": "G", "to": "H", "in which": "the guest moves 0.82 Å", "top, eV": 0.82}, {"from": "H", "to": "B", "in which": "an atom of Ni moves 1.35 Å and the guest moves 1.24 Å", "top, eV": 0.76}]}, "notes_on_the_results": {"doubts": ["The barrier of a further direction rests on a hop that DFT checked only by single points, as no descent from a saddle confirmed it. Without that hop the quicker settings give 1.38 eV, in place of 1.13.", "The barrier rests on a hop that DFT checked only by single points, as no descent from a saddle confirmed it. Without that hop the quicker settings give 1.13 eV, in place of 0.91."]}, "run_times": ["a perfect crystal, relaxed in r²SCAN in VASP, 4 runs (1 to 8 atoms): 64 to 976 s each on 32 vCPUs (AMD EPYC, Intel Xeon).", "a perfect crystal, relaxed in PBEsol in VASP, 3 runs (1 to 8 atoms): 35 to 882 s each on 32 vCPUs (AMD EPYC, Intel Xeon).", "a perfect crystal, relaxed in RPBE in VASP, 3 runs (1 to 8 atoms): 33 to 1,000 s each on 32 vCPUs (AMD EPYC, Intel Xeon).", "a perfect crystal, relaxed in r²SCAN+rVV10 in VASP, 3 runs (1 to 8 atoms): 77 to 1,468 s each on 32 vCPUs (AMD EPYC, Intel Xeon).", "a reference gas, relaxed in r²SCAN in VASP, with its vibrations, 3 runs (2 to 4 atoms): 197 to 542 s each on 16 vCPUs (AMD EPYC).", "a reference gas, relaxed in PBEsol in VASP, with its vibrations, 3 runs (2 to 4 atoms): 131 to 211 s each on 16 vCPUs (AMD EPYC).", "a reference gas, relaxed in RPBE in VASP, with its vibrations, 3 runs (2 to 4 atoms): 90 to 210 s each on 16 vCPUs (AMD EPYC).", "a reference gas, relaxed in r²SCAN+rVV10 in VASP, with its vibrations, 3 runs (2 to 4 atoms): 550 to 1,448 s each on 16 vCPUs (AMD EPYC).", "single points in r²SCAN and r²SCAN+rVV10 in VASP, with Bader charges by critic2, and r²SCAN's levels on the fine mesh, 8 runs (96 to 97 atoms): 2,684 to 4,673 s each on 32 vCPUs (AMD EPYC, Intel Xeon).", "a PBEsol single point in VASP, on the coarse mesh, 8 runs (96 to 97 atoms): 348 to 682 s each on 16 vCPUs (AMD EPYC, Intel Xeon).", "a RPBE single point in VASP, on the coarse mesh, 8 runs (96 to 97 atoms): 518 to 715 s each on 16 vCPUs (AMD EPYC, Intel Xeon).", "a search for forms and paths with the learned potential PET-MAD-S 1.6, which only proposes structures (97 atoms): 2,083 s on 8 vCPUs (Intel Xeon).", "a search for forms and paths with the learned potential PET-OMat-S 1.0, which only proposes structures (97 atoms): 1,188 s on 8 vCPUs (AMD EPYC).", "the choice of the next runs, with any further paths from the learned potential PET-MAD-S 1.6, 12 runs: 2 to 480 s each on 4 vCPUs (AMD EPYC, Intel Xeon).", "a r²SCAN single point in VASP, to screen a proposed structure, 28 runs (97 atoms): 447 to 1,068 s each on 16 vCPUs (AMD EPYC, Intel Xeon).", "a r²SCAN relaxation in VASP, with the guest's force constants, 8 runs (97 atoms): 1,110 to 3,317 s each on 32 vCPUs (AMD EPYC, Intel Xeon).", "a r²SCAN search for a saddle in VASP, with the guest's force constants and a descent to its ends, 9 runs (97 atoms): 2,747 to 4,966 s each on 32 vCPUs (AMD EPYC, Intel Xeon).", "PBEsol single points in VASP, with and without spin, 2 runs (97 atoms): 1,020 to 1,108 s each on 16 vCPUs (AMD EPYC, Intel Xeon)."]}